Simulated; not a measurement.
{"formula": "LaAgOSe", "space_group": "P4/nmm", "property": "refractive index and optical absorption", "method": {"name": "r²SCAN by independent particles, moved to HSE06's gap, without excitons, local fields, phonons or spin–orbit coupling", "program": "dft", "known_error": "In our tests on 54 crystals with direct gaps over 1.2 eV, it missed the refractive index measured below the gap by 3% on average, while Abbe numbers were about a quarter too high, and absorption near the edge was often only half the measured."}, "notes": ["r²SCAN misplaces the f levels of La, so the transitions from or to them are unreliable.", "The onsets share the error of HSE06's gap. In our tests on 80 compounds of Cu or Ag, HSE06 missed the measured gap by 0.35 eV on average, and was usually too narrow.", "The remaining notes are on the crystal's structure and ground state.", "r²SCAN puts Cu's and Ag's filled d levels too high, so such a compound's gap is typically 0.6 to 1.1 eV too narrow, and can close."], "caution": "Some of these results are doubtful; see the notes after them.", "values": {"refractive_index_at_long_wavelengths": 2.56, "electronic_permittivity": 6.54, "refractive_index_at_589_nm": 2.79, "refractive_index_at_589_nm_by_polarisation": {"across c": 2.8, "along c": 2.77}, "birefringence_at_long_wavelengths": 0.023, "birefringence_at_589_nm": 0.026, "abbe_number": null, "onset_of_direct_absorption_at_1_per_μm_eV": 2.22, "onset_above_band_gap_eV": 0.05, "onset_of_direct_absorption_at_10_per_μm_eV": 3.23, "direct_absorption_at_589_nm_per_μm": 0, "efficiency_of_an_ideal_solar_cell_0.5_μm_thick_by_direct_absorption_percent": 17.0}, "structure": {"origin_choice": 2, "cell": {"a": 4.129, "c": 9.422}, "sites": [["Ag", "2a", 0.75, 0.25, 0], ["La", "2c", 0.25, 0.25, 0.3718], ["O", "2b", 0.75, 0.25, 0.5], ["Se", "2c", 0.25, 0.25, 0.8036]], "relaxed_in": "r²SCAN", "starting_structure": "a calculated one, made by putting other elements into a structure from the Materials Project or the Crystallography Open Database and relaxing it with the learned potential PET-OMat"}, "ground_state": {"method": "r²SCAN", "program": "dft", "energy_above_hull_meV_per_atom": 0, "magnetic_order": "none"}, "notes_on_the_results": {"notes": ["Every transition is moved up by 0.50 eV, which makes the least direct gap 2.17 eV, as in HSE06. That is also its band gap.", "The transition across r²SCAN's least direct gap, at Γ, is allowed: its Kane energy 2|p|²/m is 2.64 eV, as a mean over polarisations (4.0 across c and 0.00 along c). That is summed over the 2 transitions within about 0.03 eV of the lowest.", "Some polarisation reaches 1 per μm at 2.20 eV, and at 2.84 eV all of them do, a spread of 0.64 eV. By axis, it is first reached at 2.20 eV across c and 2.84 eV along c.", "Up to 9 eV, the mean ε₂, smoothed, has peaks of 8.4 at 5.0 eV and 8.5 at 7.6 eV.", "The mean index rises by 0.1767 from 656 to 486 nm, for an Abbe number of 10.1, which doesn't count, since the crystal absorbs at or near those wavelengths.", "Sunlight (AM1.5G) offers 11.1 mA/cm² above the band gap of 2.17 eV, of which a film 500 nm thick on a mirror, with no reflection at its front, absorbs 9.9. With only the radiative loss of a perfect absorber with that gap, a film's efficiency would be 17.0%.", "Spin–orbit coupling, which is left out, narrows the band gap by 0.09 eV, and may move the onsets by as much. The absorption at 589 nm could then be much stronger."]}, "run_times": {"this_property": ["HSE06 single point (8 atoms, 64 k-points): 24 s on 16 vCPUs (AMD EPYC).", "r²SCAN single point with independent-particle optics, 2 runs (8 atoms, 100 k-points): 11 s (1 k-point for the optics, 38 empty bands) and 3.0 min (56 empty bands) on 4 vCPUs (AMD EPYC).", "Together these used 19 vCPU-minutes."]}}